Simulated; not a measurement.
{"formula": "ZrPtGe", "space_group": "F-43m", "property": "electronic permittivity and Born charges", "method": {"name": "HSE06 perturbation theory, with the ions held, on the structure from r²SCAN", "program": "dft", "known_error": "In our tests of HSE06 on 19 crystals without moments, the electronic permittivity was typically 2% from the measured one, and at worst 35% too low."}, "notes": ["The indices and the reflectance, at normal incidence, hold well below the gap and above the vibrations, and the polarisability is by Clausius and Mossotti's relation.", "The structure's stability wasn't tested in HSE06.", "The values leave out spin–orbit coupling.", "The remaining notes are on the crystal's structure and ground state.", "In an intermetallic compound, boride, carbide or silicide of a transition metal, the gap in r²SCAN can be too wide as well as too narrow.", "With spin–orbit coupling a gap in r²SCAN is usually too narrow, so it needn't be nearer the real one than the gap without."], "caution": "Some of these results are doubtful; see the notes after them.", "structure": {"cell": {"a": 6.17}, "sites": [["Zr", "4a", 0, 0, 0], ["Pt", "4c", 0.25, 0.25, 0.25], ["Ge", "4b", 0.5, 0.5, 0.5]], "relaxed_in": "r²SCAN", "starting_structure": "a calculated one from the Alexandria database"}, "values": {"electronic_permittivity": 14.9, "refractive_index": 3.86, "principal_refractive_indices": [3.864, 3.864, 3.864], "birefringence": 0.0, "reflectance_below_the_gap": 0.347, "electronic_polarisability_Å3_per_formula_unit": 11.5, "electronic_permittivity_tensor": [[14.9, 0, 0], [0, 14.9, 0], [0, 0, 14.9]], "born_charges_e": [{"site": "Zr", "mean": 2.67}, {"site": "Pt", "mean": -3.8}, {"site": "Ge", "mean": 1.13}]}, "ground_state": {"method": "r²SCAN", "program": "dft", "energy_above_hull_meV_per_atom": 0, "magnetic_order": "none"}, "notes_on_the_results": {"notes": ["Where the gap without exact exchange is narrow or closed, as it is here, HSE06's electronic permittivity can be far off."]}, "run_times": {"this_property": ["HSE06 single point (3 atoms, 4×4×4 k-mesh): 7 s on 16 vCPUs (Intel Xeon).", "HSE06 DFPT permittivity and Born charges with their ground state (3 atoms, 4×4×4 k-mesh, 6×6×6 k-mesh for the field's response in a reduced basis, 8×8×8 k-mesh for the sum of the electric susceptibility, 3×3×3 k-mesh for the exact exchange in that response): 70 s on 16 vCPUs (Intel Xeon).", "Together these used 21 vCPU-minutes."]}}